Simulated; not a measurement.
{"material": "amorphous SiO₂/largely crystalline HfO₂ with an oxide layer of 75% Ba and 25% Po", "family": "dipole layers between amorphous silica and largely crystalline hafnia", "design": {"dopant": "Ba", "codopant": "Po", "share": 25}, "added_cations_1e14_per_cm2": {"Ba": 5.44, "Po": 1.81}, "method": "Learned potentials made this structure. NEP89 quenched the two films, and PET-MAD relaxed them, and then, with every mass set to 25 u, melted the middle of the stack at 5000 K, held it at 3200 K for 4.5 ps, cooled it to 1400 K in 9 ps and then to 100 K, and relaxed it. r²SCAN at 500 eV (PAW, Γ point, dipole correction) then relaxed it for up to 12 steps, towards 0.12 eV/Å. Atoms tagged 0 stayed where the potentials put them, and those tagged 2 moved as one body. The undoped stacks' and crystalline oxides' values were calculated beforehand in the DFT code, with the same PAW files. A threshold shift is the vacuum step of a blank, which is the same stack with a layer of HfO₂, less this stack's.", "check_against_measurements": "This method missed its check: for six elements, differences between mean shifts were 0.32 V off, where 0.25 was allowed and predicting no change gives 0.44. That supports a large change's direction, and not its size. The other quantities are unchecked. No measured shift was compared for Ba. No measured shift was compared for Po.", "limits": "There is no silicon channel, gate metal or fixed charge, and the layer was put at the interface by hand. The potentials have no explicit long-range electrostatics. PET-MAD's energies favour large dipoles more than r²SCAN's do, so it probably exaggerates differences between layers. The slab's free faces can set its gap. The melt's height is fixed by an assumed volume for each oxide, which the added thickness mostly repeats.", "note": "This is one small glass. Its step scatters from glass to glass by 0.6 to 1.2 V, depending on the layer, so only the mean of many is a prediction. A state's shares are as the DFT code divides it among the atoms, and another division would give other shares.", "zero_of_the_shifts": "The blank only adds HfO₂ to HfO₂, which should shift nothing, yet its vacuum step lies 0.26 ± 0.05 V from that of the stack with no layer, for an unknown cause. So the zero of these shifts is unsure by about that much, and those from the blank were mostly more negative than the measured ones.", "threshold_shift_of_all_cells_V": {"mean": -1.208, "standard_error": 0.083, "cells": 128, "mean_from_the_stack_with_no_layer": -0.944}, "r2SCAN": {"vacuum_step_hafnia_less_silica_eV": -1.534, "slab_gap_eV": 2.792, "highest_filled_state_shares": {"Si": 0.0, "O": 0.91, "Hf": 0.04, "Ba": 0.01, "Po": 0.05}, "lowest_empty_state_shares": {"Si": 0.01, "O": 0.5, "Hf": 0.05, "Ba": 0.01, "Po": 0.43}, "threshold_shift_V": -0.16, "largest_force_left_eV_per_angstrom": 0.096, "dopants": {"Ba": {"effective_coordination_number": 5.26, "oxygen_bond_angstrom": 2.677, "share_of_its_oxygens_on_Si": 0.55, "share_of_its_oxygens_on_Hf": 0.5}, "Po": {"effective_coordination_number": 3.69, "oxygen_bond_angstrom": 2.099, "share_of_its_oxygens_on_Si": 0.12, "share_of_its_oxygens_on_Hf": 0.62}}, "Si_O_Si_bridges": 41, "oxygens_on_one_Si": 14, "O_O_bonds": 0}, "structure_from_the_learned_potentials": {"cell_angstrom": [10.5, 10.5, 30.0], "elements": "Si O O O O O Si O O O O O Si Si O Si O O O Si O O O Si O Si Si Si O O Si Si O Si Si Si O O O Si Si O Si O O Si O O O O O Si O Si O O O O Si O Si O Si O O O O O O O O O O O O O O O Hf Hf O O O O O Hf Hf Hf Hf O O O O O O O Hf O Hf Hf O Hf O Hf Hf O O O O O Hf O O O O O O Hf O O O Hf O O Hf Hf O Hf O O Hf O Hf Hf O Hf O O O O O O Hf Hf O Ba Ba Po O O Ba O O Ba Ba O O Ba O Po O O", "tags": "110111110011111110000100100001110110001000001000001010101010001011100111111222121221212111212211212222212221112112122112121111122212212211122211111111111111111111", "positions_angstrom": [[9.744, 2.873, 11.599], [0.419, 2.791, 12.646], [5.498, 1.942, 7.954], [5.106, 7.307, 11.822], [4.669, 4.29, 18.459], [3.467, 7.96, 9.905], [2.432, 6.748, 9.611], [9.953, 7.031, 16.249], [8.62, 5.064, 6.855], [3.021, 6.167, 8.161], [4.459, 9.778, 11.342], [9.372, 4.437, 11.276], [4.8, 8.386, 10.641], [5.921, 4.078, 17.401], [2.278, 7.018, 16.386], [8.607, 8.427, 12.384], [7.055, 5.543, 11.797], [2.45, 4.68, 5.952], [6.457, 4.384, 8.184], [3.416, 8.642, 6.416], [3.221, 0.674, 7.594], [8.255, 5.847, 9.378], [1.993, 8.897, 7.212], [6.089, 3.212, 7.132], [2.678, 1.423, 18.235], [8.752, 9.887, 7.477], [2.376, 6.126, 6.646], [6.188, 8.374, 7.967], [5.011, 3.895, 6.129], [4.011, 1.61, 10.121], [6.241, 6.601, 12.716], [4.492, 0.867, 11.584], [9.232, 0.253, 6.177], [8.454, 5.727, 10.957], [5.276, 6.114, 15.618], [0.744, 7.982, 7.738], [3.233, 3.182, 7.947], [9.786, 8.64, 7.649], [1.016, 7.515, 9.263], [7.53, 5.58, 7.971], [8.826, 3.444, 6.756], [0.48, 1.343, 7.795], [0.002, 1.269, 6.235], [3.533, 9.895, 5.385], [5.706, 2.825, 16.457], [3.462, 3.5, 6.348], [7.404, 2.807, 6.284], [4.726, 8.61, 7.349], [8.807, 0.345, 8.796], [3.287, 2.171, 5.441], [8.434, 2.026, 12.029], [3.953, 1.818, 8.496], [1.49, 4.598, 14.38], [2.821, 0.724, 5.988], [3.475, 1.329, 12.727], [9.991, 2.781, 5.828], [1.023, 2.213, 15.846], [9.069, 2.975, 8.298], [7.543, 0.758, 12.544], [6.768, 6.92, 7.549], [9.789, 1.638, 8.855], [0.836, 6.633, 6.808], [0.85, 3.834, 15.608], [7.237, 9.408, 7.303], [6.044, 1.168, 12.003], [10.338, 2.037, 10.299], [8.05, 9.843, 11.777], [3.229, 7.18, 5.735], [1.272, 0.677, 5.474], [9.059, 7.188, 11.407], [6.474, 5.4, 16.534], [6.047, 8.487, 9.589], [4.386, 7.068, 18.545], [9.163, 8.864, 20.928], [9.993, 4.017, 18.789], [10.135, 5.451, 24.565], [2.078, 5.457, 24.605], [7.646, 3.709, 22.797], [9.812, 0.459, 20.109], [0.93, 0.201, 24.185], [8.765, 2.244, 20.942], [10.172, 3.7, 22.608], [2.079, 8.95, 24.605], [1.648, 9.43, 15.3], [4.879, 5.463, 24.546], [7.732, 7.721, 19.877], [3.51, 8.955, 23.07], [1.05, 2.466, 18.142], [2.913, 5.678, 17.856], [6.247, 8.762, 20.803], [4.881, 1.962, 24.548], [1.546, 4.305, 17.041], [10.172, 7.203, 22.609], [4.921, 7.207, 22.588], [0.761, 1.965, 20.225], [5.976, 2.539, 20.442], [8.763, 5.458, 23.093], [1.683, 7.027, 18.874], [8.762, 1.958, 23.092], [0.93, 7.203, 24.187], [7.648, 7.21, 22.797], [6.171, 0.211, 24.18], [4.88, 8.96, 24.544], [2.868, 0.043, 19.742], [0.931, 3.702, 24.187], [2.392, 0.203, 22.787], [4.92, 3.706, 22.592], [3.865, 5.447, 20.971], [4.912, 10.429, 19.179], [9.539, 7.02, 19.119], [6.172, 3.71, 24.18], [4.007, 5.292, 16.112], [7.032, 8.251, 18.131], [7.32, 5.46, 24.609], [3.479, 1.721, 20.928], [2.394, 3.706, 22.79], [10.135, 8.959, 24.564], [5.151, 8.88, 17.589], [3.092, 9.415, 17.837], [2.082, 1.952, 24.604], [8.937, 5.118, 21.014], [6.172, 7.21, 24.177], [7.809, 0.259, 19.589], [1.092, 5.749, 21.065], [4.782, 7.211, 20.5], [7.598, 3.787, 20.316], [5.875, 10.287, 16.468], [3.511, 1.955, 23.073], [7.322, 1.962, 24.615], [7.644, 0.212, 22.798], [4.068, 3.555, 20.282], [7.32, 8.962, 24.61], [3.51, 5.458, 23.072], [6.162, 0.355, 20.596], [2.391, 7.206, 22.785], [8.762, 8.961, 23.091], [7.28, 3.793, 18.328], [9.726, 4.12, 15.909], [1.005, 9.61, 19.964], [4.919, 0.208, 22.591], [10.14, 1.952, 24.561], [10.17, 0.199, 22.606], [0.475, 7.52, 20.445], [0.343, 4.038, 20.657], [9.781, 8.699, 13.427], [2.721, 3.807, 12.208], [0.676, 0.506, 13.619], [9.156, 5.536, 17.38], [5.568, 5.887, 14.001], [7.78, 0.556, 14.119], [7.861, 8.745, 15.557], [10.089, 0.982, 18.174], [5.338, 7.701, 15.875], [1.287, 7.047, 13.887], [7.887, 1.565, 16.692], [3.508, 8.847, 20.915], [7.301, 7.753, 13.208], [3.843, 1.218, 15.807], [2.292, 5.798, 10.861], [1.3, 8.59, 17.14], [6.586, 6.089, 20.228], [2.22, 3.942, 19.428]]}, "structure_after_r2SCAN": {"cell_angstrom": [10.5, 10.5, 30.0], "elements": "Si O O O O O Si O O O O O Si Si O Si O O O Si O O O Si O Si Si Si O O Si Si O Si Si Si O O O Si Si O Si O O Si O O O O O Si O Si O O O O Si O Si O Si O O O O O O O O O O O O O O O Hf Hf O O O O O Hf Hf Hf Hf O O O O O O O Hf O Hf Hf O Hf O Hf Hf O O O O O Hf O O O O O O Hf O O O Hf O O Hf Hf O Hf O O Hf O Hf Hf O Hf O O O O O O Hf Hf O Ba Ba Po O O Ba O O Ba Ba O O Ba O Po O O", "tags": "110111110011111110000100100001110110001000001000001010101010001011100111111222121221212111212211212222212221112112122112121111122212212211122211111111111111111111", "positions_angstrom": [[9.776, 2.943, 11.523], [0.373, 2.839, 12.651], [5.498, 1.942, 7.954], [5.172, 7.309, 11.753], [5.056, 4.493, 18.303], [3.512, 8.022, 9.836], [2.467, 6.808, 9.598], [10.322, 7.171, 16.059], [8.62, 5.064, 6.855], [3.021, 6.167, 8.161], [4.453, 9.776, 11.372], [9.54, 4.518, 11.16], [4.83, 8.418, 10.617], [6.27, 4.235, 17.221], [2.639, 7.2, 16.191], [8.804, 8.5, 12.225], [7.225, 5.63, 11.686], [2.45, 4.68, 5.952], [6.457, 4.384, 8.184], [3.416, 8.642, 6.416], [3.221, 0.674, 7.594], [8.348, 5.886, 9.298], [1.993, 8.897, 7.212], [6.089, 3.212, 7.132], [3.033, 1.641, 18.004], [8.752, 9.887, 7.477], [2.376, 6.126, 6.646], [6.188, 8.374, 7.967], [5.011, 3.895, 6.129], [4.052, 1.597, 10.116], [6.405, 6.69, 12.584], [4.59, 0.868, 11.578], [9.232, 0.253, 6.177], [8.618, 5.804, 10.858], [5.554, 6.243, 15.476], [0.744, 7.982, 7.738], [3.233, 3.182, 7.947], [9.786, 8.64, 7.649], [1.039, 7.545, 9.261], [7.53, 5.58, 7.971], [8.826, 3.444, 6.756], [0.48, 1.343, 7.795], [0.002, 1.269, 6.235], [3.533, 9.895, 5.385], [6.021, 2.971, 16.304], [3.462, 3.5, 6.348], [7.404, 2.807, 6.284], [4.726, 8.61, 7.349], [8.807, 0.345, 8.796], [3.287, 2.171, 5.441], [8.396, 2.166, 11.82], [3.953, 1.818, 8.496], [1.804, 4.714, 14.128], [2.821, 0.724, 5.988], [3.641, 1.421, 12.728], [9.991, 2.781, 5.828], [1.332, 2.419, 15.685], [9.069, 2.975, 8.298], [7.716, 0.801, 12.405], [6.768, 6.92, 7.549], [9.789, 1.638, 8.855], [0.836, 6.633, 6.808], [1.131, 4.027, 15.383], [7.237, 9.408, 7.303], [6.16, 1.067, 11.962], [10.418, 2.063, 10.268], [8.307, 9.939, 11.619], [3.229, 7.18, 5.735], [1.272, 0.677, 5.474], [9.232, 7.268, 11.244], [6.793, 5.568, 16.363], [6.082, 8.548, 9.583], [4.705, 7.256, 18.345], [9.512, 9.086, 20.7], [10.342, 4.196, 18.586], [10.496, 5.678, 24.338], [2.439, 5.684, 24.377], [8.007, 3.936, 22.569], [10.17, 0.67, 19.883], [1.291, 0.428, 23.958], [9.141, 2.471, 20.721], [10.533, 3.928, 22.38], [2.44, 9.177, 24.377], [1.959, 9.605, 15.103], [5.241, 5.69, 24.319], [8.089, 7.905, 19.677], [3.871, 9.183, 22.842], [1.395, 2.667, 17.909], [3.222, 5.851, 17.69], [6.615, 8.971, 20.59], [5.242, 2.189, 24.32], [1.78, 4.563, 16.821], [10.533, 7.43, 22.381], [5.282, 7.435, 22.36], [1.126, 2.165, 20.001], [6.336, 2.748, 20.237], [9.124, 5.686, 22.865], [2.02, 7.225, 18.674], [9.124, 2.186, 22.864], [1.291, 7.43, 23.959], [8.009, 7.438, 22.569], [6.532, 0.438, 23.952], [5.241, 9.187, 24.316], [3.21, 0.266, 19.511], [1.293, 3.929, 23.959], [2.753, 0.43, 22.559], [5.281, 3.933, 22.364], [4.209, 5.669, 20.753], [5.269, 10.635, 18.958], [9.882, 7.216, 18.897], [6.534, 3.937, 23.952], [4.305, 5.404, 15.982], [7.35, 8.439, 17.943], [7.681, 5.688, 24.382], [3.837, 1.934, 20.704], [2.756, 3.933, 22.562], [10.496, 9.186, 24.336], [5.446, 9.062, 17.386], [3.411, 9.617, 17.635], [2.443, 2.179, 24.377], [9.291, 5.344, 20.788], [6.534, 7.437, 23.949], [8.153, 0.504, 19.365], [1.441, 5.958, 20.862], [5.132, 7.416, 20.282], [7.954, 3.997, 20.109], [6.157, 10.419, 16.214], [3.872, 2.182, 22.845], [7.684, 2.189, 24.387], [8.005, 0.439, 22.57], [4.435, 3.766, 20.086], [7.681, 9.189, 24.383], [3.872, 5.685, 22.844], [6.504, 0.555, 20.387], [2.753, 7.433, 22.557], [9.123, 9.188, 22.863], [7.65, 3.961, 18.116], [10.005, 4.319, 15.646], [1.357, 9.821, 19.746], [5.28, 0.436, 22.363], [10.501, 2.18, 24.333], [10.532, 0.426, 22.378], [0.826, 7.729, 20.224], [0.711, 4.249, 20.441], [9.964, 8.702, 13.298], [2.638, 3.704, 11.886], [0.577, 0.599, 13.69], [9.533, 5.684, 17.169], [5.831, 5.955, 13.886], [8.123, 0.626, 13.952], [8.134, 8.768, 15.38], [10.457, 1.159, 17.951], [5.61, 7.833, 15.698], [1.684, 7.199, 13.66], [8.109, 1.623, 16.623], [3.87, 9.066, 20.686], [7.441, 7.89, 12.996], [4.117, 1.383, 15.507], [2.347, 5.931, 10.9], [1.646, 8.759, 16.922], [6.939, 6.278, 20.012], [2.578, 4.16, 19.193]]}, "run_times": ["melt and quench of 2 cells with the learned potential PET-MAD, 64 runs (162 atoms): 1,970 to 12,846 s each on 4 vCPUs (AMD EPYC, Intel Xeon).", "r²SCAN relaxation, 128 runs (162 atoms): 371 to 2,532 s each on 16 vCPUs (AMD EPYC, Intel Xeon).", "HSE06 single point, 4 runs (162 atoms): 584 to 1,464 s each on 16 vCPUs (AMD EPYC, Intel Xeon)."]}